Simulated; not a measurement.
{"material": "amorphous Zr₀.₇Si₀.₃O₁.₇₁N₀.₁₉ on 4H-SiC", "family": "amorphous insulators on GaN and silicon carbide", "design": {"channel": "4H-SiC", "host": "Zr", "guest": "Si", "share": 0.3, "nitrogen": 0.1}, "what": "one cell of amorphous Zr₀.₇Si₀.₃O₁.₇₁N₀.₁₉", "formula": "Zr25N6O63Si11", "method": "Quenched from the melt with the learned potential PET-MAD, which also gave the vibrations, and relaxed with its cell in r²SCAN (our DFT code). The gap with vibrations is from one snapshot, so its difference from the gap at rest is noisy. A gap is at Γ. It passes over one filled level for every 20 anions, and up to as many empty ones that are spread over fewer than ten atoms. The optical permittivity is from r²SCAN in VASP.", "check_against_measurements": {"summary": "Barriers for holes were compared with 18 photoemission values from three groups, mostly of simple oxides on GaN. A change of insulator within one group's values was 0.63 eV off, against 1.03 eV for predicting no change, but among the metal oxides alone it was hardly better than predicting no change. Barriers for electrons failed the same check (1.6 eV off, no better than no change), and oxynitrides, the interface's own dipole and the other properties are unchecked.", "properties": {"barrier for holes": {"bar": "missed, with an error in a change of 0.63 eV, where 0.5 was allowed and predicting no change gives 1.03", "least_change_taken_as_resolved": "0.65 eV"}}, "failed": {"barrier for electrons": "an error in a change of 1.63 eV, against a bar of 0.50 and 1.60 for predicting no change"}}, "known_limit": "Against 12 measured cases on GaN and SiC, ten of this method's conduction edges were within about 0.8 eV, as often high as low. MgO's was about 3 eV too low, and that of an oxide of Al and Ti 1.5 eV too high. So a change in the barrier for electrons between insulators was no better than predicting none.", "caveats": ["By our own rule, a cell is partly crystallised if its cations' strongest Bragg peak is over half a perfect crystal's. Glassy ones have 0.15 to 0.4 of it, and some lie between.", "The hybrid's gaps of these glasses can miss those of real films by about 2 eV either way. Silica's is 9.9 eV against a measured 8.9 (Afanas'ev and Stesmans, 2000), and MgO's barriers on GaN are 2.3 eV for holes and 0.1 for electrons, against a measured 1.2 and 2.8 (Supardan and colleagues, 2019)."], "quench_ps": 13.8, "partly_crystallised": false, "density_g_cm3": 4.504, "optical_permittivity_zz": 3.988, "gap_ev": {"r2scan": 3.958, "hse06": 5.031, "dielectric_dependent_pbe0": 5.804, "dielectric_dependent_pbe0_with_vibrations": 5.727}, "cations": {"Si": {"anions_around": 4.0, "median_bond_angstrom": 1.649}, "Zr": {"anions_around": 6.44, "median_bond_angstrom": 2.14}}, "largest_force_left_ev_angstrom": 0.051, "structure_from_learned_potential": {"lattice_angstrom": [[11.097, 0.0, 0.0], [0.0, 11.097, 0.0], [0.0, 0.0, 11.097]], "sites_fractional": [["Zr", 0.2075, 0.23, 0.2157], ["O", 0.2327, 0.5637, 0.1463], ["Zr", 0.8489, 0.7468, 0.2684], ["Zr", 0.518, 0.7345, 0.7475], ["Si", 0.886, 0.7652, 0.5254], ["O", 0.1307, 0.0622, 0.4538], ["O", 0.7348, 0.7935, 0.0929], ["Zr", 0.9878, 0.9839, 0.0906], ["Zr", 0.2268, 0.753, 0.6646], ["O", 0.2923, 0.1916, 0.0535], ["Zr", 0.3842, 0.6558, 0.2771], ["O", 0.8135, 0.1276, 0.7173], ["N", 0.6684, 0.8892, 0.3724], ["O", 0.3682, 0.0572, 0.4433], ["O", 0.1466, 0.1463, 0.8618], ["O", 0.046, 0.1791, 0.6449], ["O", 0.1395, 0.3419, 0.0916], ["Si", 0.4539, 0.2216, 0.7707], ["O", 0.237, 0.2595, 0.5173], ["N", 0.4884, 0.1735, 0.6304], ["O", 0.6276, 0.001, 0.5995], ["Zr", 0.6222, 0.6428, 0.0679], ["O", 0.3725, 0.3013, 0.2749], ["Si", 0.0249, 0.5603, 0.6208], ["Si", 0.1947, 0.5884, 0.0067], ["O", 0.6504, 0.3894, 0.2686], ["Zr", 0.2084, 0.4473, 0.483], ["O", 0.5164, 0.6117, 0.3902], ["O", 0.6706, 0.4388, 0.0495], ["O", 0.5434, 0.8034, 0.5746], ["O", 0.9458, 0.851, 0.4178], ["O", 0.5486, 0.2098, 0.0782], ["Zr", 0.4282, 0.4879, 0.8352], ["O", 0.2605, 0.0663, 0.6592], ["Si", 0.752, 0.4421, 0.1779], ["O", 0.423, 0.8434, 0.3518], ["O", 0.6663, 0.0692, 0.9037], ["Zr", 0.9169, 0.4847, 0.9018], ["Si", 0.1664, 0.1438, 0.5752], ["O", 0.7677, 0.1947, 0.1543], ["O", 0.1411, 0.8654, 0.768], ["O", 0.5296, 0.6226, 0.9132], ["Si", 0.8467, 0.7768, 0.9978], ["Si", 0.9092, 0.2341, 0.1257], ["O", 0.9409, 0.5377, 0.736], ["Zr", 0.7535, 0.958, 0.7807], ["O", 0.5571, 0.5585, 0.6855], ["N", 0.8966, 0.3905, 0.1437], ["Zr", 0.9684, 0.0259, 0.371], ["O", 0.2642, 0.8485, 0.5193], ["O", 0.7558, 0.5897, 0.2006], ["O", 0.1722, 0.5664, 0.6406], ["O", 0.8168, 0.6436, 0.9441], ["Zr", 0.0616, 0.4917, 0.2037], ["Zr", 0.4288, 0.0729, 0.0698], ["O", 0.9566, 0.7943, 0.0945], ["O", 0.1499, 0.9413, 0.0116], ["N", 0.793, 0.8461, 0.6124], ["O", 0.2598, 0.5872, 0.3899], ["O", 0.5649, 0.3014, 0.8291], ["Zr", 0.4296, 0.9817, 0.5939], ["O", 0.245, 0.5041, 0.8996], ["O", 0.3111, 0.0606, 0.2198], ["O", 0.4089, 0.3931, 0.9922], ["Zr", 0.9669, 0.2055, 0.8121], ["Zr", 0.2452, 0.994, 0.8372], ["N", 0.9299, 0.1478, 0.9966], ["O", 0.6293, 0.8411, 0.8311], ["O", 0.4796, 0.553, 0.1559], ["O", 0.3435, 0.3248, 0.77], ["O", 0.3553, 0.6465, 0.7497], ["Zr", 0.2561, 0.9361, 0.3463], ["O", 0.0044, 0.705, 0.5896], ["Si", 0.6673, 0.874, 0.5273], ["Si", 0.2519, 0.8425, 0.0549], ["O", 0.8242, 0.3329, 0.8663], ["Zr", 0.5728, 0.5013, 0.5162], ["N", 0.5935, 0.1769, 0.4012], ["Zr", 0.4955, 0.3724, 0.1547], ["O", 0.3784, 0.8751, 0.7369], ["O", 0.8213, 0.1139, 0.4322], ["O", 0.8724, 0.8921, 0.9094], ["Zr", 0.6935, 0.1886, 0.5622], ["O", 0.9853, 0.6336, 0.2721], ["O", 0.8584, 0.9703, 0.2272], ["Zr", 0.4298, 0.2337, 0.4568], ["O", 0.407, 0.1138, 0.8633], ["O", 0.1401, 0.374, 0.3219], ["O", 0.2694, 0.8066, 0.194], ["O", 0.0931, 0.9565, 0.2494], ["O", 0.3647, 0.9153, 0.991], ["O", 0.0239, 0.4653, 0.5126], ["O", 0.808, 0.675, 0.4403], ["Si", 0.5481, 0.8683, 0.2794], ["O", 0.0084, 0.1681, 0.2205], ["O", 0.6864, 0.3637, 0.5508], ["Zr", 0.6912, 0.2307, 0.9534], ["O", 0.0541, 0.3596, 0.8598], ["O", 0.4145, 0.4142, 0.5101], ["O", 0.2319, 0.7242, 0.9728], ["Zr", 0.2247, 0.3088, 0.9261], ["O", 0.551, 0.993, 0.1971], ["O", 0.5328, 0.7606, 0.1815], ["Zr", 0.6955, 0.0838, 0.2886], ["O", 0.0494, 0.5622, 0.0138]]}, "structure_after_r2scan": {"lattice_angstrom": [[11.151, 0.074, -0.122], [0.074, 11.259, -0.016], [-0.122, -0.016, 10.812]], "sites_fractional": [["Zr", 0.2076, 0.2289, 0.2132], ["O", 0.2326, 0.5656, 0.1455], ["Zr", 0.8541, 0.7405, 0.2709], ["Zr", 0.5154, 0.7309, 0.743], ["Si", 0.8869, 0.7675, 0.5314], ["O", 0.1362, 0.0671, 0.4453], ["O", 0.7355, 0.7872, 0.0962], ["Zr", 0.9809, 0.9804, 0.0853], ["Zr", 0.2189, 0.752, 0.6596], ["O", 0.2955, 0.1966, 0.0479], ["Zr", 0.3855, 0.657, 0.2806], ["O", 0.8133, 0.1277, 0.7224], ["N", 0.6681, 0.8904, 0.3723], ["O", 0.3784, 0.0458, 0.4523], ["O", 0.1437, 0.1499, 0.861], ["O", 0.0428, 0.1786, 0.6359], ["O", 0.1351, 0.3415, 0.0875], ["Si", 0.4574, 0.2235, 0.7747], ["O", 0.2407, 0.2584, 0.5185], ["N", 0.4965, 0.1759, 0.6335], ["O", 0.6358, 0.0035, 0.6049], ["Zr", 0.6217, 0.6391, 0.0732], ["O", 0.3747, 0.2979, 0.2723], ["Si", 0.0244, 0.5601, 0.6116], ["Si", 0.1921, 0.5903, 0.0028], ["O", 0.6542, 0.4004, 0.2872], ["Zr", 0.2161, 0.4459, 0.4866], ["O", 0.5184, 0.6147, 0.3987], ["O", 0.6702, 0.4317, 0.0588], ["O", 0.5412, 0.8153, 0.5756], ["O", 0.9399, 0.8547, 0.4218], ["O", 0.5516, 0.2071, 0.0881], ["Zr", 0.428, 0.4889, 0.8335], ["O", 0.2599, 0.0683, 0.6582], ["Si", 0.7554, 0.4407, 0.1896], ["O", 0.4219, 0.8409, 0.3505], ["O", 0.6639, 0.0729, 0.9108], ["Zr", 0.9147, 0.4867, 0.8913], ["Si", 0.1665, 0.1464, 0.5713], ["O", 0.7706, 0.2039, 0.1606], ["O", 0.1351, 0.8732, 0.7581], ["O", 0.5323, 0.6203, 0.9116], ["Si", 0.845, 0.7732, 0.9983], ["Si", 0.9129, 0.2367, 0.1316], ["O", 0.9323, 0.535, 0.7202], ["Zr", 0.7436, 0.9613, 0.7859], ["O", 0.559, 0.558, 0.68], ["N", 0.8995, 0.3904, 0.1546], ["Zr", 0.9681, 0.0262, 0.3724], ["O", 0.2373, 0.8316, 0.5021], ["O", 0.7602, 0.5871, 0.2033], ["O", 0.1697, 0.5623, 0.6437], ["O", 0.8171, 0.6441, 0.9377], ["Zr", 0.0653, 0.491, 0.2053], ["Zr", 0.4285, 0.0757, 0.0669], ["O", 0.9561, 0.7914, 0.0967], ["O", 0.1411, 0.9389, 0.0052], ["N", 0.7914, 0.842, 0.62], ["O", 0.2682, 0.5812, 0.3938], ["O", 0.5656, 0.302, 0.8376], ["Zr", 0.4408, 0.9919, 0.613], ["O", 0.2451, 0.5046, 0.8964], ["O", 0.3074, 0.0629, 0.2191], ["O", 0.4105, 0.3979, 0.9964], ["Zr", 0.9653, 0.2081, 0.8098], ["Zr", 0.238, 0.9949, 0.8333], ["N", 0.9244, 0.1515, 0.9973], ["O", 0.6193, 0.8469, 0.8298], ["O", 0.4827, 0.5525, 0.1618], ["O", 0.3454, 0.3239, 0.7702], ["O", 0.356, 0.6443, 0.7446], ["Zr", 0.2545, 0.9335, 0.3459], ["O", 0.0095, 0.7063, 0.5923], ["Si", 0.668, 0.8761, 0.53], ["Si", 0.2454, 0.8429, 0.0506], ["O", 0.8229, 0.3367, 0.8662], ["Zr", 0.5804, 0.4901, 0.5107], ["N", 0.5945, 0.1797, 0.3974], ["Zr", 0.4991, 0.3724, 0.1594], ["O", 0.3694, 0.8702, 0.7325], ["O", 0.8189, 0.1106, 0.4324], ["O", 0.8663, 0.8923, 0.9147], ["Zr", 0.6997, 0.1897, 0.564], ["O", 0.9921, 0.6334, 0.2739], ["O", 0.8554, 0.9807, 0.2224], ["Zr", 0.4306, 0.2261, 0.452], ["O", 0.4114, 0.1093, 0.8581], ["O", 0.1504, 0.3739, 0.3208], ["O", 0.2644, 0.8061, 0.1924], ["O", 0.0864, 0.9517, 0.2473], ["O", 0.3553, 0.9189, 0.9903], ["O", 0.0287, 0.4701, 0.4974], ["O", 0.8154, 0.6732, 0.4439], ["Si", 0.5459, 0.8668, 0.2796], ["O", 0.013, 0.1708, 0.2263], ["O", 0.7017, 0.3602, 0.5618], ["Zr", 0.6981, 0.2324, 0.9607], ["O", 0.0519, 0.3629, 0.8489], ["O", 0.4238, 0.405, 0.5066], ["O", 0.2255, 0.7249, 0.9662], ["Zr", 0.2211, 0.3135, 0.9217], ["O", 0.5466, 0.9895, 0.1954], ["O", 0.5316, 0.7596, 0.1793], ["Zr", 0.6922, 0.0833, 0.2817], ["O", 0.0484, 0.5612, 0.0081]]}, "run_times": ["r²SCAN and HSE06 on the channel's crystal in our DFT code (8 atoms): 8 s on 16 vCPUs (Intel Xeon).", "melt, quench and vibrations of the glass with PET-MAD, 6 runs (105 atoms): 953 to 1,936 s each on 4 vCPUs (AMD EPYC, Intel Xeon).", "r²SCAN relaxation of the glass in our DFT code, 6 runs (105 atoms): 197 to 907 s each on 16 vCPUs (AMD EPYC, Intel Xeon).", "levels of the glass in our DFT code, once with HSE06 and twice with dielectric-dependent PBE0, 6 runs (105 atoms): 199 to 550 s each on 16 vCPUs (AMD EPYC, Intel Xeon).", "melt and quench of the insulator on the channel with PET-MAD, 10 runs (278 atoms): 1,479 to 4,851 s each on 16 vCPUs (AMD EPYC).", "r²SCAN relaxation of the stack in our DFT code, 10 runs (374 atoms): 189 to 527 s each on 16 vCPUs (AMD EPYC, Intel Xeon)."]}